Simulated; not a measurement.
{"formula": "AgAu2Zn6", "space_group": "C2/m", "property": "electric field gradients and quadrupole couplings", "method": {"name": "r²SCAN", "program": "dft", "known_error": "These runs use's own PAW data, which differ from the ground state's."}, "notes": ["The gradients are for atoms at rest. Vzz is the tensor's principal value of largest size. A coupling is the size of eQVzz/h, for the isotope's tabulated quadrupole moment Q (Stone, IAEA, INDC(NDS)-0833, 2021). A site's number counts its element's sites in the structure's order.", "Spin–orbit coupling is left out, which can move the gradients at and beside Au. In our tests it moved some heavy elements' by next to nothing, and Bi's in Bi₂Se₃ by over half.", "The remaining notes are on the crystal's structure and ground state.", "The crystal's structure is within 0.1 Å of space group Immm."], "caution": "Some of these results are doubtful; see the notes after them.", "values": {"sites": {"Ag": {"Vzz_1e21_V_per_m2": 7.44, "asymmetry": 0.56}, "Au": {"Vzz_1e21_V_per_m2": 18.4, "asymmetry": 0.37, "Vzz_axis": "along c", "isotope": "197Au", "quadrupole_coupling_size_MHz": 244, "highest_NQR_line_MHz": 125}, "Zn1": {"Vzz_1e21_V_per_m2": 4.3, "asymmetry": 0.43, "isotope": "67Zn", "quadrupole_coupling_size_MHz": 12.7, "highest_NQR_line_MHz": 3.68}, "Zn2": {"Vzz_1e21_V_per_m2": 3.85, "asymmetry": 0.35, "isotope": "67Zn", "quadrupole_coupling_size_MHz": 11.3, "highest_NQR_line_MHz": 3.33}}}, "structure": {"cell": {"a": 13.532, "b": 7.281, "c": 3.092, "beta": 102.93}, "sites": [["Ag", "2a", 0, 0, 0], ["Au", "4i", 0.3316, 0, 0.3313], ["Zn", "4h", 0, 0.3062, 0.5], ["Zn", "8j", 0.1658, 0.198, 0.1666]], "relaxed_in": "r²SCAN", "starting_structure": "a calculated one from the Alexandria database"}, "ground_state": {"method": "r²SCAN", "program": "dft", "energy_above_hull_meV_per_atom": 63, "magnetic_order": "none"}, "notes_on_the_results": {"notes": ["By Löwdin's projections in the DFT code, Au's d orbitals hold 9.79 electrons, and dxy + dx²−y² − (dxz + dyz)/2 − dz² is −0.04, with z along the axis of Vzz. These counts move charge from anions to cations, so they compare only between sites with like neighbours, and to about 0.03 electron. A positive imbalance makes Vzz more positive, but uneven p orbitals, which aren't counted, often outweigh it.", "The gradient at Au is less sure than the known error says. Those of linear gold(I) were 11 to 38% too small, and those of square-planar gold(III) up to 1.9 mm/s off, most of all where the measured one is near zero.", "At Ag, Zn1 and Zn2, a coarser mesh of k-points may change the gradient by up to a quarter, or by 0.04 × 10²¹ V/m² where it is small."]}, "run_times": {"this_property": ["r²SCAN single point with electric field gradients (9 atoms, 2,808 k-points): 23 s on 16 vCPUs (Intel Xeon).", "r²SCAN single point with electric field gradients on a coarser k-mesh as a check (9 atoms, 1,360 k-points): 40 s on 4 vCPUs (Intel Xeon).", "r²SCAN single point (9 atoms, 640 k-points): 26 s on 16 vCPUs (Intel Xeon).", "Together these used 16 vCPU-minutes."]}}